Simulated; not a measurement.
{"formula": "Sc2Ir4GaSi3", "space_group": "P-4m2", "property": "orbital make-up of the electronic states", "method": {"name": "r²SCAN, with Löwdin's projections of the states", "program": "our DFT code", "known_error": "In our tests on 61 crystals, our DFT code and VASP agreed within 0.05 eV on a centre and 1 point on a share nine times in ten, but another choice of orbitals often changes a share by 10 to 60% of itself, and typically moves a centre by 0.1 eV, or by 0.3 for an early metal's d and 0.7 for a metal's p."}, "notes": ["Our DFT code projects the states on free atoms' orbitals, made orthogonal by Löwdin's method, and our own script averages over energy, so counts and shares are approximate.", "A shell's centre is the mean energy of the middle 80% of its filled states, over all its element's atoms, and its marks are the means around their 10% and 90% points. Its count includes its share of the bonds, so a formally empty shell has one too.", "Energies are from the Fermi level, and states are counted down to −12 eV, or −17 for Sc 3d, Ga 4s, Ga 4p and Si 3p. A shell may have gaps between its marks, so its centre is a mean and needn't be a level. Weight in a distant band can pull a mark far out, and the centre too.", "Densities of states are of both spins, and are converged to about 5%, except beside narrow peaks and in dips. Those at the Fermi level are averaged over about 0.1 eV, so beside a steep edge they take in its tail.", "The rest of the states lies in shells that aren't named, such as most elements' outer s, or in no orbital, as between the atoms. Most metals' empty p shells aren't projected on, so their neighbours' counts and shares take in part of that weight.", "The d shell of Sc is wide enough to take in part of the neighbours' states, so its weight in the filled states and at the Fermi level can be too high.", "These states are calculated without spin–orbit coupling, which would split Ir 5d."], "values": {"filled_shells": {"Sc 3d": {"electrons_per_atom": 1.7, "centre_eV": -2.24, "lower_mark_eV": -6.5, "upper_mark_eV": -0.2}, "Ir 5d": {"electrons_per_atom": 8.2, "centre_eV": -3.44, "lower_mark_eV": -6.0, "upper_mark_eV": -1.5}, "Ga 4s": {"electrons_per_atom": 1.1, "centre_eV": -7.59, "lower_mark_eV": -10.7, "upper_mark_eV": -3.0}, "Ga 4p": {"electrons_per_atom": 2.3, "centre_eV": -4.3, "lower_mark_eV": -9.3, "upper_mark_eV": -0.5}, "Si 3p": {"electrons_per_atom": 2.8, "centre_eV": -4.47, "lower_mark_eV": -7.1, "upper_mark_eV": -1.0}}, "states_at_the_fermi_level_per_eV_per_atom": 0.59, "mean_states_per_eV_per_atom_in_ranges_from_the_fermi_level": {"−1.5 to 0 eV": 0.46, "−0.3 to 0 eV": 0.65, "0 to 0.3 eV": 0.43, "0 to 1.5 eV": 0.43}, "shares_at_the_fermi_level_percent": {"Sc 3d": 33, "Ir 5d": 29, "Si 3p": 18, "Ga 4p": 8, "Ga 4s": 1, "the rest": 11}, "states_at_the_fermi_level_per_eV_per_atom_of_its_element": {"Sc 3d": 0.97, "Ir 5d": 0.42, "Ga 4s": 0.031, "Ga 4p": 0.47, "Si 3p": 0.36}}, "structure": {"cell": {"a": 4.026, "c": 9.904}, "sites": [["Sc", "2g", 0, 0.5, 0.248], ["Ir", "1a", 0, 0, 0], ["Ir", "1b", 0.5, 0.5, 0], ["Ir", "2g", 0, 0.5, 0.6396], ["Ga", "1c", 0.5, 0.5, 0.5], ["Si", "1d", 0, 0, 0.5], ["Si", "2g", 0, 0.5, 0.8704]], "relaxed_in": "r²SCAN", "starting_structure": "a calculated one from the Alexandria database"}, "ground_state": {"method": "r²SCAN", "program": "our DFT code", "energy_above_hull_meV_per_atom": 73, "magnetic_order": "none"}, "notes_on_the_results": {"notes": ["Within 1.5 eV of the Fermi level the density of states, per eV and atom and averaged over about 0.1 eV, is highest (0.70) at −0.10 eV. Within 1.5 eV of the Fermi level it is lowest (0.34) at +0.30 eV."]}, "run_times": {"this_property": ["Our DFT code, r²SCAN single point with density of states (10 atoms, 324 k-points, 1,792-point k-mesh for the density of states): 20 s on 16 vCPUs (AMD EPYC)."]}}